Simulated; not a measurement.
{"formula": "KTlSiS3", "space_group": "C2/m", "property": "spin–orbit splittings at the band edges", "method": {"name": "r²SCAN with spin–orbit coupling", "program": "dft", "known_error": "In our tests on 11 semiconductors with no atom heavier than tellurium, r²SCAN's split-off energies were typically 5% under the measured ones (in Carrier and Wei, arXiv:cond-mat/0403409), while its gaps are usually too narrow, and its spin splittings have had only one test against measurement (Sakano et al., arXiv:1205.3005)."}, "notes": ["The bands, and so the gap, were made self-consistent with spin–orbit coupling, with no atom moved.", "The crystal has an inversion, which with time reversal keeps every level twofold, so no band's spins are split.", "Coordinates of k are in the reciprocal axes of the conventional cell.", "The remaining notes are on the crystal's structure and ground state.", "The gap in r²SCAN+rVV10 is typically 20 to 30% too narrow, by our tests."], "values": {"r²SCAN_gap_without_the_coupling_eV": 2.54, "r²SCAN_gap_with_the_coupling_eV": 2.47, "valence_top_at": "zone-boundary point k = (0.5, 0.5, 0)", "conduction_bottom_at": "zone-boundary point k = (0, 0, 0.5)", "valence_spin_splitting_meV": 0, "valence_spin_splitting_coefficient_α_eV_Å": 0, "conduction_spin_splitting_meV": 0, "conduction_spin_splitting_coefficient_α_eV_Å": 0}, "structure": {"cell": {"a": 12.578, "b": 6.612, "c": 9.119, "beta": 123.17}, "sites": [["K", "4i", 0.1998, 0, 0.8186], ["Tl", "4i", 0.3989, 0, 0.607], ["Si", "4i", 0.1124, 0, 0.1798], ["S", "4g", 0, 0.2444, 0], ["S", "4i", 0.1062, 0, 0.4034], ["S", "4i", 0.2948, 0, 0.2269]], "relaxed_in": "r²SCAN+rVV10", "starting_structure": "a calculated one from the Open Quantum Materials Database"}, "ground_state": {"method": "r²SCAN+rVV10", "program": "dft", "energy_above_hull_meV_per_atom": 0, "magnetic_order": "none"}, "notes_on_the_results": {"notes": ["Without the coupling, neither edge is a threefold level that lies clear of the other bands, so no split-off energy is given."]}, "run_times": {"this_property": ["r²SCAN single point, 2 runs (12 atoms): 7 s (36 k-points) and 21 s (120 k-points) on 4 vCPUs (Intel Xeon).", "r²SCAN single point with band energies (12 atoms, 36 k-points, bands at 79 k-points): 6 s on 16 vCPUs (AMD EPYC).", "r²SCAN single point with band energies (12 atoms, 36 k-points, bands at 39 k-points): 27 s on 4 vCPUs (Intel Xeon).", "r²SCAN+SOC single point with band energies (12 atoms, 36 k-points, with a search for the band edges over many further k-points): 11 s on 16 vCPUs (AMD EPYC).", "Together these used 8.2 vCPU-minutes."]}}